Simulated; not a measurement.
{"reaction": "MoCp2H2 → MoCp2 + H2", "what": "Reductive elimination of H–H from bis(cyclopentadienyl)dihydridomolybdenum, in the gas", "ligands": {"Cp": "cyclopentadienyl"}, "about": "Each species is calculated as one uncharged molecule in vacuum, in its lowest form found, whatever its form in a real solid, liquid or vapour. Molecules are chosen to fill series, and some have never been made.", "series": ["Reductive elimination of H–H from MoH2Z2, in the gas"], "method": {"program": "The DFT code, in Gaussian basis sets, with all electrons and scalar relativity (X2C).", "structures": "Shapes, conformers and spins were searched with the learned potential OrbMol-v2. The lowest few of each spin were then relaxed in PBE0-D3(BJ), which also gave the harmonic vibrations. That used x2c-TZVPPall on C and H, and the energies' basis on other atoms.", "energies": "Single points on those structures, each with a search for lower electronic states, in x2c-TZVPPall (quadruple zeta from K on) with added diffuse functions, and with no counterpoise correction. Open shells are unrestricted, and so is a singlet where that lowers it. Each species has the spin that is lowest in ωB97M-V, which is the main method. ωB97M(2) is a double hybrid. Its second-order term can fail badly for a partly filled d shell, above all in the first row.", "CCSD(T)": "On restricted Hartree–Fock orbitals, in x2c-TZVPPall, plus MP2's change on going to x2c-QZVPPall with added diffuse functions. Hf to Hg instead have cc-pwCVTZ-PP and cc-pwCVQZ-PP, with core potentials. The valence is correlated, with any shells just under it, and the rest is frozen. It isn't extrapolated to a complete basis.", "thermal_terms": "An ideal gas at 1 bar, of rigid rotors with PBE0-D3(BJ)'s unscaled harmonic vibrations. The entropy of modes under about 100 cm⁻¹ is damped by Grimme's formula. Only one conformer counts, so entropies and free energies of floppy molecules are rough. All the methods share these terms, and the spin–orbit shift.", "charges_and_bond_orders": "Intrinsic charges and spin populations come from the DFT code's own form of intrinsic atomic orbitals, and bond orders are Wiberg–Mayer indices in similar orbitals.", "spin_orbit_coupling": "Its shift is that of self-consistent two-component PBE0, in a triple-zeta basis with spin–orbit core potentials on heavy atoms. A light degenerate radical has its first-order lowering instead, and a free F, Cl or Br atom has its hydride's shift plus that lowering (an atom's from the DFT code's built-in PBE atom)."}, "check_against_measurements": "This reaction counts as unchecked, as the check had too few cases like it. On 16 measured enthalpies of reductive elimination (of H2, CH4, SiH4 or a halogen, mostly from groups 13 and 14), ωB97M-V is off by a mean of 11 kJ/mol (3.7%), and passes the marks that were set beforehand.", "check_of_the_search": "Of 139 random reactions that were searched again, with 2.5 times the effort and other random starts, 0 of 263 species and 2 of 32 saddles came out over 4 kJ/mol lower. The largest fall in a barrier was 41 kJ/mol (13%). The reaction enthalpies moved by a mean of 0.1 kJ/mol (0.04%). That leaves out 1 whose repeat hadn't ended.", "products_less_reactants": {"enthalpy_at_298_K_kJ_per_mol": {"ωB97M-V": 103.7, "PBE0-D3(BJ)": 109.7, "r²SCAN-D4": 111.9, "ωB97M(2)": 132.6, "CCSD(T)": 127.7}, "agreement": "The 5 values agree on its sign. They span 29 kJ/mol, or 28% of ωB97M-V's.", "its_parts_kJ_per_mol": {"ωB97M-V electronic energy": 116.0, "spin–orbit shift": -0.2, "PBE0-D3(BJ) zero-point energy": -22.4, "heating to 298 K": 10.3}, "PBE0-D3(BJ)_entropy_at_298_K_J_per_mol_K": 140, "ωB97M-V_Gibbs_energy_at_1_bar_kJ_per_mol": {"298 K": 62, "500 K": 34, "700 K": 6}, "D3(BJ)_dispersion's_part_of_PBE0's_value_kJ_per_mol": 10.2}, "barrier": {"path": "One step, in the reactant's spin, in which a hydrogen moves from the centre to the ligand, which leaves. No other mechanism was searched, and one may be faster. No saddle in the product's spin was searched, nor the crossing to it, so the real rate may be higher or lower by powers of ten.", "no_result": "The learned potential OrbMol-v2 found a saddle point, but neither PBE0-D3(BJ) nor ωB97M-V gave one from it that joins these reactants and products. That doesn't show that there is none."}, "species": [{"species": "MoCp2H2", "name": "bis(cyclopentadienyl)dihydridomolybdenum", "formula": "C10H12Mo", "spin": "singlet", "spins_tried": ["singlet", "triplet"], "starts_relaxed": {"by the learned potential": 38, "by DFT, until clearly higher": 2}, "in_PBE0-D3(BJ)": {"bonds_to_the_centre": [{"ligand": "Cp", "count": 2, "binds": "by 5 of its 5 possible donor atoms", "distances_Å": {"Mo–C": [2.227, 2.267, 2.267, 2.317, 2.317]}, "sum_of_those_bonds'_orders": 1.72, "ligand's_intrinsic_charge_e": -0.21}, {"ligand": "H", "count": 2, "distances_Å": {"Mo–H": 1.675}, "bond_order": 0.76, "relaxed_force_constant_N_per_m": 215, "ligand's_intrinsic_charge_e": -0.12}], "angles_degrees": {"Cp–Mo–Cp": [153], "Cp–Mo–H": [100, 101], "H–Mo–H": [75]}, "centre's_charge_e": {"intrinsic": 0.64, "Bader": 1.28}, "dipole_moment_D": 1.26, "highest_filled_level_eV": -4.93, "orbital_gap_eV": 4.6, "zero_point_energy_kJ_per_mol": 487.4, "entropy_at_298_K_J_per_mol_K": 386, "strongest_harmonic_infrared_bands_[cm⁻¹,km/mol]": [[775, 93], [819, 45], [1035, 20], [1933, 33], [1954, 54]], "atoms_Å": "Mo 0.000 0.000 0.000; C -1.626 1.579 -0.051; C -1.575 0.971 1.240; C -0.318 1.282 1.842; C 0.394 2.089 0.920; C -0.402 2.270 -0.232; H -2.453 1.563 -0.741; H -2.366 0.399 1.697; H 0.013 1.003 2.828; H 1.384 2.489 1.068; H -0.120 2.830 -1.108; C -1.002 -1.951 0.388; C 0.339 -2.066 0.867; C 1.191 -1.969 -0.262; C 0.396 -1.791 -1.415; C -0.968 -1.774 -1.028; H -1.892 -2.018 0.992; H 0.650 -2.244 1.882; H 2.267 -2.012 -0.242; H 0.765 -1.675 -2.420; H -1.814 -1.693 -1.690; H 0.492 0.536 -1.509; H 1.643 0.276 0.162"}}, {"species": "MoCp2", "name": "bis(cyclopentadienyl)molybdenum", "formula": "C10H10Mo", "spin": "triplet", "⟨S²⟩_in_ωB97M-V": 2.01, "spins_tried": ["singlet", "triplet", "quintet"], "electronic_energies_of_other_low_spins_over_this_one_kJ_per_mol": {"broken-symmetry singlet (a mixture of spins, with ⟨S²⟩ = 1.00 in ωB97M-V)": {"ωB97M-V": 22.6, "PBE0-D3(BJ)": 24.9, "r²SCAN-D4": 27.5, "ωB97M(2)": 22.4}}, "starts_relaxed": {"by the learned potential": 74, "by DFT, until clearly higher": 3}, "in_PBE0-D3(BJ)": {"bonds_to_the_centre": [{"ligand": "Cp", "count": 2, "binds": "by 5 of its 5 possible donor atoms", "distances_Å": {"Mo–C": [2.232, 2.265, 2.277, 2.334, 2.342]}, "sum_of_those_bonds'_orders": 1.64, "ligand's_intrinsic_charge_e": -0.4}], "angles_degrees": {"Cp–Mo–Cp": [177]}, "centre's_charge_e": {"intrinsic": 0.8, "Bader": 1.12}, "centre's_intrinsic_spin_population": 1.98, "dipole_moment_D": 0.3, "highest_filled_level_eV": -4.53, "orbital_gap_eV": 3.04, "zero_point_energy_kJ_per_mol": 438.6, "entropy_at_298_K_J_per_mol_K": 395, "strongest_harmonic_infrared_bands_[cm⁻¹,km/mol]": [[771, 36], [807, 72], [1002, 42], [1021, 34], [1134, 36]], "atoms_Å": "Mo 0.000 0.000 0.000; C -0.384 -1.916 -1.146; C -1.248 -1.973 -0.019; C -0.455 -1.989 1.149; C 0.909 -1.943 0.766; C 0.964 -1.900 -0.663; H -0.692 -1.929 -2.179; H -2.326 -1.979 -0.048; H -0.827 -2.004 2.162; H 1.755 -1.969 1.435; H 1.857 -1.929 -1.267; C -1.068 2.072 -0.135; C -0.279 2.082 1.035; C 1.077 1.893 0.663; C 1.129 1.768 -0.761; C -0.212 1.877 -1.251; H -2.142 2.172 -0.170; H -0.649 2.185 2.043; H 1.921 1.881 1.335; H 2.021 1.684 -1.360; H -0.516 1.861 -2.286"}}, {"species": "H2", "name": "hydrogen", "formula": "H2", "smiles": "[H][H]", "spin": "singlet"}], "run_times": ["search over shapes, conformers and spins, with the learned potential OrbMol-v2, 3 runs (2 to 23 atoms): 10 to 269 s each on 4 vCPUs (AMD EPYC).", "PBE0-D3(BJ) relaxations and vibrations, in the DFT code, 2 runs (21 to 23 atoms): 278 to 2,382 s each on 8 vCPUs (AMD EPYC, Intel Xeon).", "single points in four functionals, with PBE0's charges and bond orders, in the DFT code, 4 runs (21 to 23 atoms): 445 to 1,878 s each on 8 vCPUs (AMD EPYC, Intel Xeon).", "PBE0-D3(BJ) relaxation along soft imaginary modes, and vibrations, in the DFT code (21 atoms): 4,238 s on 8 vCPUs (Intel Xeon).", "PBE0-D3(BJ) relaxations and vibrations, in the DFT code (2 atoms): 3 s on 4 vCPUs (AMD EPYC).", "single points in four functionals, with PBE0's charges and bond orders, in the DFT code (2 atoms): 10 s on 4 vCPUs (AMD EPYC).", "PBE0 single points without and with spin–orbit coupling, in the DFT code, 2 runs (21 to 23 atoms): 32 to 255 s each on 8 vCPUs (Intel Xeon).", "CCSD(T) in a triple-zeta basis, and MP2 in a quadruple-zeta one, in the DFT code (23 atoms): 34 s on one H200.", "CCSD(T) in a triple-zeta basis, and MP2 in a quadruple-zeta one, in the DFT code (21 atoms): 185 s on one H100.", "PBE0 single points without and with spin–orbit coupling, in the DFT code (2 atoms): 3 s on 4 vCPUs (AMD EPYC).", "CCSD(T) in a triple-zeta basis, and MP2 in a quadruple-zeta one, in the DFT code (2 atoms): 3 s on 4 vCPUs (AMD EPYC).", "search for the saddle point, with the learned potential OrbMol-v2 (23 atoms): 615 s on 4 vCPUs (AMD EPYC).", "PBE0-D3(BJ) saddle search and vibrations, in the DFT code (23 atoms): 1,027 s on 8 vCPUs (AMD EPYC).", "ωB97M-V saddle search, relaxations and vibrations, in the DFT code (23 atoms): 1,339 s on 16 vCPUs (AMD EPYC)."]}